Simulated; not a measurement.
{"formula": "LiBa2N", "space_group": "P4_2/nmc", "property": "magnetic moments under pressure", "method": {"name": "r²SCAN+rVV10, from cells of slightly less and more volume with the shape and atoms relaxed, at 0 K", "program": "dft", "known_error": "In our tests of r²SCAN on three strongly magnetic metals, the net moment's fall with pressure was within 12% of the measured one in two of them, but three times too small in YFe₂, and in 29 crystals whose d ln m/d ln V was 1 or more, another meta-GGA found no magnetic order in half, and typically differed by a factor of two in the rest."}, "notes": ["The remaining notes are on the crystal's structure and ground state.", "r²SCAN+rVV10 can give a metal moments that are too large, or that the real one lacks, and can choose the wrong order."], "caution": "Some of these results are doubtful; see the notes after them.", "structure": {"origin_choice": 2, "cell": {"a": 8.051, "c": 15.969}, "sites": [["Li", "8g", 0.25, 0.5226, 0.0362], ["Ba", "8g", 0.25, 0.028, 0.641], ["Ba", "8g", 0.25, 0.5164, 0.3346], ["N", "8g", 0.25, 0.0022, 0.1615]], "relaxed_in": "r²SCAN+rVV10", "starting_structure": "a calculated one from the Materials Project"}, "values": {"log_moment_slope_with_log_volume": null, "hydrostatic_bulk_modulus_GPa": null}, "ground_state": {"method": "r²SCAN+rVV10", "program": "dft", "energy_above_hull_meV_per_atom": 37, "magnetic_order": "ferromagnetic", "kind_of_order_is_decided_in_this_method": false}, "notes_on_the_results": {"notes": ["Under pressure the cell's shape doesn't follow smoothly, so the numbers that follow may be far off, and don't count as results. With 2% less and more volume (steps of 0.02 in ln V), and the shape and atoms relaxed, in the same magnetic order, the pressure changes by +0.32 and −0.27 GPa, which is a bulk modulus of 14.6 GPa. Each 1% of volume changes a by 0.36% and c by 0.27%. The integral of the spin density's size, which is 0.20 μB per atom, changes by −1.91% when squeezed and by +19.18% when stretched. Those make no single slope, as where the spin state changes. The squeezed side alone gives a d ln m/d ln V of 0.95 and the stretched side 9.59, and neither counts as a result.", "Its elastic constants didn't settle whether the structure is mechanically stable, and these results are for it with its symmetry kept.", "The remaining notes are on the crystal's structure and ground state.", "The magnetic order is undecided, since a rougher run with opposed spins, which are slight within the atomic spheres, ended near or below parallel spins and wasn't followed up."]}, "run_times": {"this_property": ["r²SCAN+rVV10 relaxation in a fixed cell, 7 runs (32 atoms, 100 k-points, spin-polarised): from 2.2 min (5 steps) to 8.8 min (9 steps) on 16 vCPUs (AMD EPYC), summing to 29 min."]}}